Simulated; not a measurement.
{"formula": "Ca2RhGa6", "space_group": "C2/m", "property": "orbital make-up of the electronic states", "method": {"name": "r²SCAN, with Löwdin's projections of the states", "program": "our DFT code", "known_error": "In our tests on 61 crystals, our DFT code and VASP agreed within 0.05 eV on a centre and 1 point on a share nine times in ten, but another choice of orbitals often changes a share by 10 to 60% of itself, and typically moves a centre by 0.1 eV, or by 0.3 for an early metal's d and 0.7 for a metal's p."}, "notes": ["Our DFT code projects the states on free atoms' orbitals, made orthogonal by Löwdin's method, and our own script averages over energy, so counts and shares are approximate.", "A shell's centre is the mean energy of the middle 80% of its filled states, over all its element's atoms, and its marks are the means around their 10% and 90% points. Its count includes its share of the bonds, so a formally empty shell has one too.", "Energies are from the Fermi level, and states are counted down to −12 eV, or −17 for Ga 4s and Ga 4p. A shell may have gaps between its marks, so its centre is a mean and needn't be a level. Weight in a distant band can pull a mark far out, and the centre too.", "Densities of states are of both spins, and are converged to about 5%, except beside narrow peaks and in dips. Those at the Fermi level are averaged over about 0.1 eV, so beside a steep edge they take in its tail.", "The rest of the states lies in shells that aren't named, such as most elements' outer s, or in no orbital, as between the atoms. Most metals' empty p shells aren't projected on, so their neighbours' counts and shares take in part of that weight.", "The empty d shell of Ca is projected on for the shares, and not for the counts.", "The d shell of Ca is wide enough to take in part of the neighbours' states, so its weight at the Fermi level can be too high."], "structure": {"cell": {"a": 10.147, "b": 5.756, "c": 5.999, "beta": 106.13}, "sites": [["Ca", "4i", 0.3536, 0, 0.1469], ["Rh", "2a", 0, 0, 0], ["Ga", "4i", 0.1187, 0, 0.683], ["Ga", "8j", 0.1323, 0.2712, 0.3299]], "relaxed_in": "r²SCAN", "starting_structure": "a calculated one from the Alexandria database"}, "values": {"filled_shells": {"Rh 4d": {"electrons_per_atom": 8.4, "centre_eV": -2.56, "lower_mark_eV": -4.3, "upper_mark_eV": -1.2}, "Ga 4s": {"electrons_per_atom": 1.2, "centre_eV": -6.19, "lower_mark_eV": -9.9, "upper_mark_eV": -2.2}, "Ga 4p": {"electrons_per_atom": 2.3, "centre_eV": -3.23, "lower_mark_eV": -8.1, "upper_mark_eV": -0.6}}, "states_at_the_fermi_level_per_eV_per_atom": 0.24, "mean_states_per_eV_per_atom_in_ranges_from_the_fermi_level": {"−1.5 to 0 eV": 0.45, "−0.3 to 0 eV": 0.33, "0 to 0.3 eV": 0.2, "0 to 1.5 eV": 0.33}, "shares_at_the_fermi_level_percent": {"Ga 4p": 59, "Ca 3d": 18, "Rh 4d": 12, "Ga 4s": 7, "the rest": 4}, "states_at_the_fermi_level_per_eV_per_atom_of_its_element": {"Ca 3d": 0.2, "Rh 4d": 0.26, "Ga 4s": 0.026, "Ga 4p": 0.21}}, "ground_state": {"method": "r²SCAN", "program": "our DFT code", "energy_above_hull_meV_per_atom": 69, "magnetic_order": "none"}, "notes_on_the_results": {"notes": ["Within 1.5 eV of the Fermi level the density of states, per eV and atom and averaged over about 0.1 eV, is highest (0.55) at −1.05 eV. Within 1.5 eV of the Fermi level it is lowest (0.20) at +0.15 eV."]}, "run_times": {"this_property": ["Our DFT code, r²SCAN single point with density of states, 2 runs (9 atoms, 294 k-points, 2,352-point k-mesh for the density of states): 38 to 43 s each on 16 vCPUs (AMD EPYC).", "Of these, the runs added for the analysis of the shells (methods run: r²SCAN) used 11 vCPU-minutes.", "Of these, the runs added for the analysis of the Fermi level (methods run: r²SCAN) used 10 vCPU-minutes.", "A calculation may also rest on runs that weren't added for it."]}}